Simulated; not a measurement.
{"formula": "FeAl3Si2", "space_group": "Pbcn", "property": "vacancy", "of": {"defect": "Al vacancy", "site": ["Al", "8d", 0.1397, 0.3675, 0.1366], "charge": 0}, "method": {"name": "r²SCAN supercell, relaxed in a fixed cell", "program": "dft", "known_error": "In 25 pure metals the vacancy's energy was 0.3 eV from the measured one on average and up to 1.1 eV off; no alloy or metallic compound was checked, and of magnetic compounds only two oxides, whose O vacancies were 0.3 and 0.9 eV too high."}, "notes": ["It is in a supercell of 96 atoms that repeats every 12.0 Å.", "In the compound the chemical potential of Al is at most its element's, and wherever it is lower, the vacancy costs less by as much.", "An element's sites are numbered in the order in which the structure lists them.", "The remaining notes are on the crystal's structure and ground state.", "r²SCAN puts the magnetic metals Cr, Fe and Co too low in energy beside many of their compounds, so one that has been made can seem unstable, most of all where that element is among its competing phases."], "values": {"formation_energy_with_its_atom_put_in_its_element_eV": 1.17, "the_same_with_no_atom_moved_eV": 2.07, "element_as": "fcc Al (space group Fm-3m)", "change_of_net_moment_muB": 0.0}, "structure": {"cell": {"a": 6.022, "b": 6.025, "c": 9.408}, "sites": [["Fe", "4c", 0, 0.0118, 0.25], ["Al", "4a", 0, 0, 0], ["Al", "8d", 0.1397, 0.3675, 0.1366], ["Si", "8d", 0.1636, 0.3275, 0.8451]], "relaxed_in": "r²SCAN", "starting_structure": "a calculated one from the Materials Project"}, "ground_state": {"method": "r²SCAN", "program": "dft", "energy_above_hull_meV_per_atom": 16, "magnetic_order": "none"}, "notes_on_the_results": {"notes": ["Of the sites that DFT relaxed, the cheapest is Al2.", "Relaxing moves the nearest atoms: 2 Fe by 0.09 Å outwards on average; 4 Si by between 0.40 Å inwards and 0.17 Å outwards; 3 Al by 0.14 to 0.37 Å inwards. The distances that shorten by 0.4 Å or more, to under 3.6 Å, are 1 Al–Si from 3.92 to 3.40 Å and 1 Al–Si from 3.97 to 3.51 Å.", "A learned potential (PET-OMat) gave DFT its first guesses, and found no other low minimum by pushing the atoms around this vacancy. From the undistorted crystal, DFT reached the same energy. Also relaxed: Al1, 0.01 eV higher (its largest move is Al's 0.29 Å)."]}, "run_times": {"this_property": ["The learned potential PET-OMat, relaxations of a supercell with a vacancy (95 atoms, 2 defect positions): 51 s on 16 vCPUs (AMD EPYC).", "r²SCAN relaxation in a fixed cell, 4 runs (16 k-points): from 48 s (95 atoms, 4 steps) to 1.7 min (95 atoms, 7 steps) on 16 vCPUs (AMD EPYC), summing to 5.0 min.", "r²SCAN single point, 11 runs: from 16 s (24 atoms, 500 k-points) to 4.7 min (95 atoms, 5×5×5 k-mesh) on 16 vCPUs (AMD EPYC), summing to 20 min.", "r²SCAN single point (24 atoms, 64 k-points): 14 s on 4 vCPUs (AMD EPYC).", "Together these used 6.9 vCPU-hours.", "Its runs, timed or not, include those on the perfect crystal, but not any shared ones behind its element's energy."]}}